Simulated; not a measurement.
{"property": "XPS core-level shifts at a defect", "host": "4H-SiC", "formula": "SiC", "space_group": "P6_3mc", "defect": "O on a site of C next to Ti on a site of Si", "symbol": "O_C–Ti_Si(+2)", "charge": 2, "series": ["Core-level shifts of O in 4H-SiC", "Core-level shifts of Ti in 4H-SiC", "Core-level shifts of the host's atoms around a guest on a site of C next to Ti on a site of Si in 4H-SiC"], "method": "Every value is calculated by DFT, and not measured, in the plane-wave PAW program VASP 6.6.1. The cell has 160 sites, on a lattice from r²SCAN in our DFT code, with one mean-value k-point, a cutoff of 410 eV and the PAW files C, O, Si_GW and Ti_sv. The start is the lowest state of this charge in an earlier search of many sites, shapes and spins, in r²SCAN and HSE06. Its relaxation is in the meta-GGA r²SCAN, as a closed shell. That state's bonds, charges and core levels are used to choose at most three atoms, within 5.5 Å of the defect. On that structure, r²SCAN, the screened hybrid HSE06 and the GGA PBEsol give each one's binding energy as the difference of two total energies (ΔSCF), without and with a whole core hole. Its electron leaves the cell, the valence electrons relax, and the atoms and the other core electrons are held. The hole has no spin, and there is no spin–orbit coupling. Such an energy holds a constant of the PAW file, so only its shift is given, from a reference in the same supercell. Our own code aligns each cell with the perfect one by its far atoms' core levels, and takes out the potential of a charged defect's images, as Kumagai and Oba's point charges (Phys. Rev. B 89, 195205) in the crystal's calculated static permittivity. Bader charges are from critic2, with the smooth valence density summed in the whole density's basins, so they can differ from all-electron ones. The warm-ups start from neutral atoms' density, which in a charged cell draws a harmless warning from VASP's mixer (BRMIX).", "definitions": "A positive shift is to a higher binding energy. It's that between two peaks of one sample, with one Fermi level, in the limit of few defects. A defect that moves the Fermi level also moves all the peaks together, which isn't counted. A charged defect's own potential is counted, with no screening by free carriers or by a nearby defect of the other sign. The initial-state part is from the Kohn–Sham core level in the ground state, and the screening part is the rest, which is negative where the electrons screen the hole better than at the reference. The final state is the one that an SCF with a closed shell reached, and there are no satellites, widths or intensities. Few atoms lie beside a dilute defect, so a shift doesn't show that its peak could be seen. A small v is a vacancy.", "lab_check": "This method missed its lab check, whose mark was a mean miss of 25%. On 36 shifts of a host's atom with one or two known bonds changed, r²SCAN's mean miss was 0.63 eV, or 56% of the measured shifts' mean size (59% in HSE06 and 52% in PBEsol). Of the 34 that were measured at 0.3 eV or more, it gave 33 the right sign and 1 almost no shift, but it gave the smaller shift of Si–H in silicon the wrong sign. All are lines of O, C, Si, Ge or As, so no metal's line was checked, and none was measured at a lone defect in a bulk crystal. They are of the same bond at a surface, at an interface or in a film, where its strain, screening and charge differ. Our shift was too large in 13 of the 14 where our defect was charged (mostly O–H), and too small in 15 of the 22 where it was neutral. On 6 shifts between two forms of a guest, mostly in heavily doped or implanted samples, r²SCAN's mean miss was 2.55 eV (89%), with every sign right. Most of that miss is from two shifts in SiO₂ between forms of opposite charge, which it made about 2.5 times too large.", "known_error": "In our tests in r²SCAN, a cell about twice as large moved 35 shifts at 16 charged defects by a mean 0.02 eV (1.5% of their mean size) and at most 0.08, and 12 shifts at 6 neutral ones by a mean 0.04 eV (6%) and at most 0.15, at a deep defect in silicon. A cutoff of 600 eV with harder PAW files for the light elements moved 20 shifts by a mean 0.01 eV (0.7%). Like atoms' core levels in the perfect cells differ by up to 0.04 eV, and mostly by under 0.01, so a shift of under 0.1 eV means little. Searching 61 defects again, with three times the random moves, found a lower state at 7 of their 183 stable charges (4%).", "lines": [{"line": "O 1s", "atom": "O1", "which": "the defect's own O", "neighbours_in_r²SCAN": "3 Si at 1.95 to 1.97 Å and 1 Ti at 2.05 Å", "Bader_charge_in_r²SCAN_e": -1.62, "against": "the line of O_C(+2) in the same crystal", "shift_eV": {"r²SCAN": 0.01, "HSE06": 0.07, "PBEsol": 0.01}, "agreement_between_methods": "The three methods agree that it's within 0.1 eV of zero. They span 0.06 eV.", "parts_in_r²SCAN_eV": {"initial_state": -0.19, "screening": 0.2}, "alignment_and_images_included_in_r²SCAN_eV": 0.01, "reference_sites_in_r²SCAN": [{"neighbours": "4 Si at 2.00 to 2.02 Å", "Bader_charge_e": -1.66}]}, {"line": "Ti 2p", "atom": "Ti2", "which": "the defect's own Ti", "neighbours_in_r²SCAN": "3 C at 1.97 to 2.01 Å and 1 O at 2.05 Å", "Bader_charge_in_r²SCAN_e": 1.79, "against": "the line of Ti_Si(0) in the same crystal", "shift_eV": {"r²SCAN": 1.41, "HSE06": 1.52, "PBEsol": 1.31}, "agreement_between_methods": "The three methods agree on the sign. They span 0.21 eV, or 15% of their mean size.", "parts_in_r²SCAN_eV": {"initial_state": 1.55, "screening": -0.14}, "alignment_and_images_included_in_r²SCAN_eV": 0.66, "reference_sites_in_r²SCAN": [{"neighbours": "4 C at 2.00 to 2.02 Å", "Bader_charge_e": 1.77}]}, {"line": "C 1s", "atom": "C6", "which": "the C whose bonds the defect changes most, or one of several such, which is on or near a site of its own, 2.0 Å from the nearest part of the defect", "neighbours_in_r²SCAN": "3 Si at 1.87 to 1.88 Å and 1 Ti at 1.97 Å", "Bader_charge_in_r²SCAN_e": -2.44, "against": "the line of C on the same kind of site in the perfect crystal", "shift_eV": {"r²SCAN": 0.45, "HSE06": 0.47, "PBEsol": 0.45}, "shift_from_the_mean_line_of_all_its_sites_eV": {"r²SCAN": 0.42, "HSE06": 0.45, "PBEsol": 0.42}, "agreement_between_methods": "The three methods agree on the sign. They span 0.02 eV, or 4% of their mean size.", "parts_in_r²SCAN_eV": {"initial_state": 0.64, "screening": -0.19}, "alignment_and_images_included_in_r²SCAN_eV": 0.66, "reference_sites_in_r²SCAN": [{"is_this_atom's": true, "share": 0.5, "neighbours": "4 Si at 1.88 to 1.90 Å", "Bader_charge_e": -2.73, "shift_from_the_mean_eV": -0.03}, {"share": 0.5, "neighbours": "4 Si at 1.89 Å", "Bader_charge_e": -2.73, "shift_from_the_mean_eV": 0.03}]}], "structure_in_r²SCAN": {"shape": "One O lies on a 4-fold site of C, with 3 Si at 1.95 to 1.97 Å and 1 Ti at 2.05 Å. One Ti lies on a 4-fold site of Si, with 3 C at 1.97 to 2.01 Å and 1 O at 2.05 Å. Those two atoms are 2.05 Å apart. The site of C that holds O is of kind 1 of 2, which has 4 Si at 1.88 to 1.90 Å in the perfect crystal. The site of Si that holds Ti is of kind 1 of 2, which has 4 C at 1.88 to 1.89 Å in the perfect crystal.", "largest_force_eV_per_Å": 0.02, "triplet_above_the_closed_shell_at_this_structure_and_k_point_eV": 2.34, "nearest_and_most_shifted_atoms": {"columns": "atom, x, y and z (Å from the defect's middle), Bader charge (e), and initial-state shift (eV; C 1s, O 1s, Si 2p and Ti 2p) from its own site in the perfect crystal, or for one of the defect's own atoms from its reference", "rows": ["O1 0.846 0.490 -0.304 -1.62 -0.19", "Ti2 -0.846 -0.490 0.304 +1.79 +1.55", "Si3 0.691 2.293 0.419 +2.76 +1.78", "Si4 2.332 -0.547 0.419 +2.76 +1.78", "Si5 0.700 0.405 -2.265 +2.75 +1.79", "C6 -2.511 0.413 -0.249 -2.44 +0.64", "C7 -0.898 -2.384 -0.250 -2.44 +0.63", "C8 -0.892 -0.512 2.312 -2.46 +0.63", "C9 2.215 3.053 -0.239 -2.73 +0.89", "C10 3.752 0.393 -0.240 -2.73 +0.89", "C11 2.209 -0.507 -2.748 -2.73 +0.94", "C12 0.665 2.168 -2.749 -2.73 +0.93", "C13 -0.864 -0.499 -2.680 -2.71 +1.27", "Si14 -0.886 -2.324 -2.131 +2.73 +0.77", "Si15 -2.455 0.395 -2.131 +2.74 +0.77", "C16 2.176 -0.497 2.258 -2.73 +1.02", "C17 0.656 2.137 2.258 -2.73 +1.01", "C18 -0.876 3.012 -0.239 -2.72 +1.08", "C19 2.171 -2.264 -0.238 -2.72 +1.08"]}, "references": {"O_C(+2)": "One O lies on a 4-fold site of C, with 4 Si at 2.00 to 2.02 Å. The site of C that holds O is of kind 1 of 2, which has 4 Si at 1.88 to 1.90 Å in the perfect crystal.", "Ti_Si(0)": "One Ti lies on a 4-fold site of Si, with 4 C at 2.00 to 2.02 Å. The site of Si that holds Ti is of kind 1 of 2, which has 4 C at 1.88 to 1.89 Å in the perfect crystal."}, "primitive_cell_Å": ["3.0779 0.0000 0.0000", "-1.5390 2.6655 0.0000", "0.0000 0.0000 10.0772"], "supercell_matrix": [[0, 4, 0], [2, -1, -1], [-5, -2, 0]], "nearest_image_Å": 12.3}, "run_times": ["r²SCAN relaxation in VASP, with core levels and a triplet's single point, 3 runs (160 atoms): 319 to 726 s each on 16 vCPUs (AMD EPYC, Intel Xeon).", "r²SCAN relaxation of the perfect cell in VASP, with core levels and Bader charges (160 atoms): 369 s on 16 vCPUs (AMD EPYC).", "r²SCAN single point in VASP, and its Bader charges in critic2, 4 runs (160 atoms): 228 to 319 s each on 16 vCPUs (AMD EPYC).", "r²SCAN single points without a core hole and with each, in VASP, from a semilocal warm-up, 4 runs (160 atoms): 382 to 1,563 s each on 16 vCPUs (AMD EPYC, Intel Xeon).", "HSE06 single point without a core hole, in VASP, from a semilocal warm-up, 4 runs (160 atoms): 452 to 713 s each on 16 vCPUs (AMD EPYC).", "HSE06 single point with a core hole, in VASP, from a semilocal warm-up, 7 runs (160 atoms): 446 to 5,289 s each on 16 vCPUs (AMD EPYC, Intel Xeon).", "PBEsol single points without a core hole and with each, in VASP, from a semilocal warm-up, 4 runs (160 atoms): 113 to 580 s each on 16 vCPUs (AMD EPYC, Intel Xeon).", "PBEsol single point without a core hole, in VASP, from a semilocal warm-up (160 atoms): 72 s on 16 vCPUs (AMD EPYC)."]}